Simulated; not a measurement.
{"formula": "Zr2NbB6", "space_group": "P6/mmm", "property": "electric field gradients and quadrupole couplings", "method": {"name": "r²SCAN", "program": "dft", "known_error": "In our tests on 74 crystals, 83 quadrupole couplings of various elements lay typically 10% from the measured ones, and within 25% four times in five, though small ones can be far off."}, "notes": ["The gradients are for atoms at rest. Vzz is the tensor's principal value of largest size. A coupling is the size of eQVzz/h, for the isotope's tabulated quadrupole moment Q (Stone, IAEA, INDC(NDS)-0833, 2021). A site's number counts its element's sites in the structure's order."], "caution": "Some of these results are doubtful; see the notes after them.", "structure": {"cell": {"a": 3.144, "c": 10.414}, "sites": [["Zr", "2e", 0, 0, 0.3282], ["Nb", "1a", 0, 0, 0], ["B", "2d", "1/3", "2/3", 0.5], ["B", "4h", "1/3", "2/3", 0.1589]], "relaxed_in": "r²SCAN", "starting_structure": "a calculated one, made by putting other elements into a structure from the Materials Project or the Crystallography Open Database and relaxing it with the learned potential PET-OMat"}, "values": {"sites": {"Zr": {"Vzz_1e21_V_per_m2": 4.43, "asymmetry": 0.0, "isotope": "91Zr", "quadrupole_coupling_size_MHz": 18.8, "highest_NQR_line_MHz": 5.65}, "Nb": {"Vzz_1e21_V_per_m2": 1.91, "asymmetry": 0.0, "isotope": "93Nb", "quadrupole_coupling_size_MHz": 14.8, "highest_NQR_line_MHz": 2.46}, "B1": {"Vzz_1e21_V_per_m2": 0.16, "asymmetry": 0.0, "Vzz_axis": "along c", "isotope": "11B", "quadrupole_coupling_size_MHz": 0.155, "highest_NQR_line_MHz": 0.077}, "B2": {"Vzz_1e21_V_per_m2": 0.03}}}, "ground_state": {"method": "r²SCAN", "program": "dft", "energy_above_hull_meV_per_atom": 2, "magnetic_order": "none"}, "notes_on_the_results": {"notes": ["By Löwdin's projections, B1's p orbital along the axis of Vzz holds 0.91 electrons, and the two across it 0.85 each on average; B2's p orbital along the axis of Vzz holds 0.91 electrons, and the two across it 0.84 each on average. These counts move charge from anions to cations, so they compare only between sites with like neighbours, and to about 0.03 electron. In our tests an imbalance of under 0.2 electron followed the gradient poorly.", "At Zr and Nb, a coarser mesh of k-points may change the gradient by up to a quarter, or by 0.04 × 10²¹ V/m² where it is small.", "At B2 the asymmetry comes out as 0.00, with Vzz along c, and 11B's coupling and highest NQR line as 0.031 and 0.015 MHz. Only Vzz is given as a value, and it shows only that the gradient is near zero, since in a metal so small a one may be mostly the k-mesh's noise."]}, "run_times": {"this_property": ["r²SCAN single point with electric field gradients (9 atoms, 5,408 k-points): 6 s on 16 vCPUs (AMD EPYC).", "r²SCAN single point with electric field gradients (9 atoms, 2,400 k-points): 12 s on 4 vCPUs (AMD EPYC).", "r²SCAN single point (9 atoms, 1,280 k-points): 8 s on 4 vCPUs (AMD EPYC).", "Together these used 2.9 vCPU-minutes."]}}